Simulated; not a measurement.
{"formula": "Na2BeGeCl6", "space_group": "R3", "property": "band gap", "method": {"name": "HSE06, without phonons or spin–orbit coupling, but for the values that name the coupling", "program": "dft"}, "notes": ["HSE06's band edges were sought on its k-mesh, at points where the ground state's bands lie at or near their edges, and where its own levels pointed to a narrower gap. So a place that symmetry doesn't fix is usually taken from those bands, and is only rough.", "Coordinates of k are in the reciprocal axes of the conventional cell."], "structure": {"cell": {"a": 6.512, "c": 19.868}, "sites": [["Na", "3a", 0, 0, 0], ["Na", "3a", 0, 0, 0.4977], ["Be", "3a", 0, 0, 0.2526], ["Ge", "3a", 0, 0, 0.8054], ["Cl", "9b", 0.0203, 0.3058, 0.2529], ["Cl", "9b", 0.0249, 0.6776, 0.4128]], "relaxed_in": "r²SCAN+rVV10", "starting_structure": "a calculated one from the Alexandria database"}, "values": {"band_gap_eV": 5.22, "gap_type": "indirect", "valence_top_at": "near k = (0, 0.39, 1.25)", "conduction_bottom_at": "zone-boundary point k = (0.5, 0, 0.5)", "least_direct_gap_eV": 5.3, "least_direct_gap_at": "zone-boundary point k = (0, 0, 1.5)", "band_gap_with_spin_orbit_eV": 5.21}, "ground_state": {"method": "r²SCAN+rVV10", "program": "dft", "energy_above_hull_meV_per_atom": 44, "band_gap_eV": 4.56, "magnetic_order": "none"}, "notes_on_the_results": {"notes": ["The gap with spin–orbit coupling is HSE06's, less the 0.01 eV that the coupling takes from the gap in r²SCAN on this structure."], "on_the_method": {"known_error": "In our tests on ten ionic halides to which it gave 4 to 6 eV, HSE06 was 1.1 to 2.6 eV narrower than the measured band gap."}}, "run_times": {"this_property": ["HSE06 single point with band energies (10 atoms, 25 k-points, bands at 4 k-points): 13 s on 16 vCPUs (Intel Xeon).", "r²SCAN single point, 2 runs (10 atoms): 9 s (50 k-points) and 16 s (196 k-points) on 4 vCPUs (Intel Xeon).", "r²SCAN single point with band energies, 3 runs (10 atoms, 50 k-points): from 11 s (bands at 15 k-points) to 26 s (bands at 62 k-points) on 4 vCPUs (Intel Xeon), summing to 58 s.", "r²SCAN+SOC single point with band energies (10 atoms, 50 k-points, with a search for the band edges over many further k-points): 21 s on 16 vCPUs (Intel Xeon).", "Together these used 15 vCPU-minutes.", "Of these, the runs added for a study of the band edges with spin–orbit coupling (methods run: r²SCAN, r²SCAN+SOC) used 11 vCPU-minutes.", "A calculation may also rest on runs that weren't added for it."]}}